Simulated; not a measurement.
{"formula": "La2PdIn8", "space_group": "P4/mmm", "property": "orbital make-up of the electronic states", "method": {"name": "r²SCAN, with Löwdin's projections of the states", "program": "our DFT code", "known_error": "In our tests on 61 crystals, our DFT code and VASP agreed within 0.05 eV on a centre and 1 point on a share nine times in ten, but another choice of orbitals often changes a share by 10 to 60% of itself, and typically moves a centre by 0.1 eV, or by 0.3 for an early metal's d and 0.7 for a metal's p."}, "notes": ["Our DFT code projects the states on free atoms' orbitals, made orthogonal by Löwdin's method, and our own script averages over energy, so counts and shares are approximate.", "A shell's centre is the mean energy of the middle 80% of its filled states, over all its element's atoms, and its marks are the means around their 10% and 90% points. Its count includes its share of the bonds, so a formally empty shell has one too.", "Energies are from the Fermi level, and states are counted down to −12 eV, or −17 for La 5d, In 5s and In 5p. A shell may have gaps between its marks, so its centre is a mean and needn't be a level. Weight in a distant band can pull a mark far out, and the centre too.", "Densities of states are of both spins, and are converged to about 5%, except beside narrow peaks and in dips. Those at the Fermi level are averaged over about 0.1 eV, so beside a steep edge they take in its tail.", "The rest of the states lies in shells that aren't named, such as most elements' outer s, or in no orbital, as between the atoms. Most metals' empty p shells aren't projected on, so their neighbours' counts and shares take in part of that weight.", "The d shell of La is wide enough to take in part of the neighbours' states, so its weight in the filled states and at the Fermi level can be too high.", "The f shell of La is empty in the free atom, so its count is mixed in from other states, and its weight in the filled states and at the Fermi level depends much on the projection.", "These states are calculated without spin–orbit coupling, which would split In 5p."], "values": {"filled_shells": {"La 5d": {"electrons_per_atom": 2.5, "centre_eV": -2.27, "lower_mark_eV": -5.8, "upper_mark_eV": -0.5}, "La 4f": {"electrons_per_atom": 0.1, "centre_eV": -1.18, "lower_mark_eV": -3.9, "upper_mark_eV": -0.1}, "Pd 4d": {"electrons_per_atom": 9.3, "centre_eV": -3.56, "lower_mark_eV": -4.8, "upper_mark_eV": -2.3}, "In 5s": {"electrons_per_atom": 1.1, "centre_eV": -5.39, "lower_mark_eV": -7.9, "upper_mark_eV": -2.1}, "In 5p": {"electrons_per_atom": 1.8, "centre_eV": -2.82, "lower_mark_eV": -6.8, "upper_mark_eV": -0.6}}, "states_at_the_fermi_level_per_eV_per_atom": 0.43, "mean_states_per_eV_per_atom_in_ranges_from_the_fermi_level": {"−1.5 to 0 eV": 0.5, "−0.3 to 0 eV": 0.41, "0 to 0.3 eV": 0.41, "0 to 1.5 eV": 0.47}, "shares_at_the_fermi_level_percent": {"In 5p": 50, "La 5d": 23, "In 5s": 13, "La 4f": 6, "Pd 4d": 5, "the rest": 3}, "states_at_the_fermi_level_per_eV_per_atom_of_its_element": {"La 5d": 0.55, "La 4f": 0.14, "Pd 4d": 0.21, "In 5s": 0.08, "In 5p": 0.29}}, "structure": {"cell": {"a": 4.763, "c": 12.377}, "sites": [["La", "2g", 0, 0, 0.3079], ["Pd", "1a", 0, 0, 0], ["In", "2e", 0, 0.5, 0.5], ["In", "2h", 0.5, 0.5, 0.3043], ["In", "4i", 0, 0.5, 0.1208]], "relaxed_in": "r²SCAN", "starting_structure": "a calculated one, made by putting other elements into a structure from the Materials Project or the Crystallography Open Database and relaxing it with the learned potential PET-OMat"}, "ground_state": {"method": "r²SCAN", "program": "our DFT code", "energy_above_hull_meV_per_atom": 0, "magnetic_order": "none"}, "notes_on_the_results": {"notes": ["Within 1.5 eV of the Fermi level the density of states, per eV and atom and averaged over about 0.1 eV, is highest (0.82) at −1.35 eV. It stays above half of that from −2.03 to −0.93 eV, which reaches beyond those 1.5 eV. Within 1.5 eV of the Fermi level it is lowest (0.36) at −0.35 eV."]}, "run_times": {"this_property": ["Our DFT code, r²SCAN single point with density of states (11 atoms, 192 k-points, 1,176-point k-mesh for the density of states): 23 s on 16 vCPUs (AMD EPYC)."]}}